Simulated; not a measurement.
{"material": "Ni₅Ga₃ on AlGaN₂(000-1)", "family": "contacts to nitride semiconductors", "design": {"semiconductor": "AlGaN2", "face": "(000-1)", "contact": "Ni5Ga3"}, "name": "Ni₅Ga₃ on AlGaN₂(000-1)", "semiconductor": "AlGaN2", "semiconductor_face": "(000-1)", "contact": "Ni5Ga3", "contact_structure": "relaxed from COD 1523251", "contact_space_group": "Cmmm", "spin": "none, so any magnetic order is left out", "terminating_element": null, "segregated_element": null, "method": "Periodic cells of alternating semiconductor and contact, each with two interfaces and its own orientation of the contact, which takes the strain. The learned potential PET-MAD chose each cell's endings and arrangement. Our DFT code then relaxed all but the semiconductor's middle in r²SCAN (PAW, 480 eV). A barrier joins r²SCAN's Fermi level to the bulk's HSE06 band edges through the electrostatic potential in that middle, with spin–orbit coupling in the valence edge. It is the named face's, and the interface energy is the mean of that face's and the opposite one's. The interface energy is against the bulk semiconductor and the strained contact, whose strain energy is the learned potential's, at the chemical potentials given, which are in the middle of any range that is left free, and against the pure element for any added atoms. That with no reservoir has each cell at the potentials that favour it least, of those that the two crystals allow with the difference between the two mixed elements held as given. A relaxation has settled once its forces are under 0.12 eV/Å and the next step promises under 0.03 eV, or once they are under 0.35 eV/Å and two steps have gained under 0.03 eV.", "check_against_measurements": {"summary": "This method failed its comparison with measurements on such contacts. Against published electron barriers of 13 contacts on GaN and AlN, it was 1.16 eV off (root mean square), though studies of n-type and p-type layers differ by more than that among themselves. Within one study, the difference between two contacts was 1.00 eV off, which is worse than the 0.42 eV of predicting none. AlGaN₂, BN, most compounds and interface energies are unchecked. That comparison came before the search was made to favour stoichiometric faces, and a rerun of most of its cases was still worse than predicting none. The calculated gaps of GaN and AlN are 3.15 and 5.61 eV, against a measured 3.43 (Liu et al., MRS Proceedings) and 6.02 (Physical Review B 82, 075208, 2010). So these values are this method's, and aren't known to be a real contact's.", "properties": {}}, "notes": ["across this face the ordered alloy is a stack of pure planes, and each face is tried with only three of its four endings, so which parent compound's layer the contact meets, and a surplus of up to a plane, needn't be a preference", "on this polar face the barrier is rough, as the potential's slope in the semiconductor's middle is followed in a straight line to the face", "every interface is clean and at 0 K; the search lets the outer 3 to 4 Å of each crystal mix, which for a reactive metal can take up most or all of the contact, as that may be only 11 Å thick", "the search is short and can miss the lowest arrangement, and the barriers have no image lowering or band bending", "the k-mesh is shifted to leave out the zone's centre, so states at a band's very edge aren't sampled; a negative barrier means that the Fermi level lies in the band, and its size is rough", "VASP supplied the band edges' small steps from the k-mesh to the true extrema, and the spin–orbit shift", "the two mixed elements' chemical potentials differ as the energies of formation of AlN and GaN do, or as nearly as the contact allows", "in choosing the cells, any more or less N than a stoichiometric face has was priced at whichever end of the semiconductor's range of chemical potentials favours it least", "AlGaN₂ is an ordered crystal, which stands for the alloy with equal parts", "the search could add or remove outer atoms, so the element that meets the contact needn't be the one that usually ends this face"], "electron_barrier_eV": 2.07, "hole_barrier_eV": 2.12, "hse06_band_gap_eV": 4.18, "interface_energy_J_per_m2": 2.08, "interface_energy_with_no_reservoir_J_per_m2": 2.27, "values_are": "means over the cells", "cells_without_a_result": 0, "barrier_standard_error_eV": 0.14, "barrier_standard_error_is": "from the 0.27 eV by which such a contact's cells usually scatter", "chemical_potentials_against_the_elements_eV": {"Al": -2.44, "Ga": -0.48, "N": -0.81, "Ni": -0.29}, "cells": [{"contact_face": "(021)", "contact_strains_percent": [3.9, -5.9], "area_angstrom2": 34.3, "formula": "Al20Ga31N36Ni23", "electron_barrier_eV": 2.13, "hole_barrier_eV": 2.06, "interface_energy_J_per_m2": 2.14, "rough_electron_barrier_at_the_opposite_face_eV": 0.66, "k_mesh": [6, 6, 1], "largest_force_eV_per_angstrom": 0.084, "relaxation_settled": true, "thickest_mixed_layer_angstrom": 0.0, "contact_atoms": 38, "contact_atoms_over_3.6_angstrom_from_the_semiconductors": 27, "structure_from_the_learned_potential": {"lattice_angstrom": [[6.291, 0.0, 0.0], [3.145, 5.448, 0.0], [-2.219, -1.354, 36.386]], "species": ["Ni", "Ni", "Ni", "Ni", "Ga", "Ni", "Ga", "Ga", "Ni", "Ni", "Al", "Al", "Al", "Al", "N", "N", "N", "N", "Ga", "Ga", "Ga", "Ga", "N", "N", "N", "N", "Al", "Al", "Al", "Al", "N", "N", "N", "N", "Ga", "Ga", "Ga", "Ga", "N", "N", "N", "N", "Al", "Al", "Al", "Al", "N", "N", "N", "N", "Ga", "Ga", "Ga", "Ga", "N", "N", "N", "N", "Al", "Al", "Al", "Al", "N", "N", "N", "N", "Ga", "Ga", "Ga", "Ga", "N", "N", "N", "N", "Al", "Al", "Al", "Al", "N", "N", "N", "N", "Ga", "Ga", "Ni", "Ga", "Ni", "Ni", "Ni", "Ni", "Ga", "Ni", "Ga", "Ga", "Ni", "Ni", "Ni", "Ni", "Ga", "Ni", "Ga", "Ga", "Ni", "Ni", "Ni", "Ni", "Ga", "Ni", "Ga", "Ga"], "cartesian_positions_angstrom": [[6.287, 1.003, -14.582], [3.159, 1.004, -14.58], [6.485, 3.699, -14.547], [2.961, 3.7, -14.545], [4.725, 4.927, -13.318], [4.724, 2.41, -13.159], [1.578, 2.167, -13.167], [4.727, 0.021, -12.992], [6.471, 3.757, -12.074], [2.977, 3.755, -12.074], [4.722, 2.677, -10.609], [6.278, 0.006, -10.428], [3.163, 0.006, -10.427], [1.576, 2.684, -10.411], [3.166, 3.607, -9.932], [6.276, 3.607, -9.933], [1.574, 0.884, -9.912], [4.72, 0.918, -9.886], [4.719, 0.92, -7.911], [1.574, 0.899, -7.9], [3.156, 3.628, -7.902], [6.284, 3.628, -7.902], [7.865, 2.722, -7.301], [3.15, -0.003, -7.292], [6.289, -0.003, -7.292], [4.72, 2.727, -7.278], [0.0, -0.001, -5.37], [7.865, 2.723, -5.371], [6.294, 5.447, -5.37], [4.72, 2.724, -5.362], [4.719, 0.907, -4.827], [6.293, 3.631, -4.828], [1.574, 0.907, -4.832], [3.145, 3.631, -4.828], [4.718, 0.908, -2.846], [6.291, 3.632, -2.846], [1.573, 0.908, -2.846], [3.145, 3.632, -2.846], [0.0, 0.0, -2.178], [7.864, 2.724, -2.178], [6.291, 5.448, -2.178], [4.718, 2.724, -2.178], [0.0, 0.0, -0.286], [7.864, 2.724, -0.286], [6.291, 5.448, -0.286], [4.718, 2.724, -0.286], [4.718, 0.908, 0.286], [6.291, 3.632, 0.286], [1.573, 0.908, 0.286], [3.145, 3.632, 0.286], [4.718, 0.908, 2.252], [6.291, 3.632, 2.252], [1.573, 0.908, 2.252], [3.145, 3.632, 2.252], [0.0, 0.0, 2.919], [7.864, 2.724, 2.919], [6.291, 5.448, 2.919], [4.718, 2.724, 2.919], [0.003, -0.0, 4.812], [7.861, 2.725, 4.81], [6.295, 5.449, 4.809], [4.717, 2.725, 4.812], [4.722, 0.908, 5.39], [6.288, 3.634, 5.39], [1.578, 0.908, 5.387], [3.14, 3.63, 5.389], [3.126, 3.629, 7.345], [4.732, 0.907, 7.348], [6.279, 3.64, 7.346], [1.589, 0.909, 7.344], [3.167, 5.446, 8.009], [4.702, 2.728, 8.008], [7.838, 2.722, 8.024], [3.164, 0.005, 8.031], [4.683, 2.732, 9.885], [3.216, 5.442, 9.89], [7.802, 2.698, 9.916], [3.175, 0.01, 9.93], [4.801, 0.922, 10.453], [3.082, 3.627, 10.452], [6.222, 3.643, 10.502], [1.617, 0.907, 10.524], [5.269, 0.982, 12.338], [2.692, 3.509, 12.369], [2.358, 0.962, 12.379], [5.787, 3.875, 12.464], [3.833, 5.122, 13.748], [7.123, 2.313, 13.762], [4.151, 2.365, 13.842], [7.394, 4.991, 13.846], [2.504, 0.837, 14.919], [5.636, 3.733, 15.126], [2.527, 3.69, 15.156], [5.65, 1.124, 15.323], [4.098, 5.089, 16.488], [3.91, 2.344, 16.504], [7.207, 5.072, 16.493], [7.39, 2.352, 16.491], [5.649, 3.552, 17.661], [5.653, 0.988, 17.829], [2.502, 0.997, 17.825], [2.508, 3.883, 17.979], [4.074, 2.359, 19.167], [7.046, 5.078, 19.15], [7.224, 2.364, 19.169], [4.254, 5.079, 19.153], [5.65, 0.844, 20.335], [2.506, 3.731, 20.505], [5.65, 3.717, 20.504], [2.505, 1.174, 20.658]]}, "structure_relaxed_in_r2scan": {"lattice_angstrom": [[6.291, 0.0, 0.0], [3.145, 5.448, 0.0], [-2.234, -1.325, 36.391]], "species": ["Ni", "Ni", "Ni", "Ni", "Ga", "Ni", "Ga", "Ga", "Ni", "Ni", "Al", "Al", "Al", "Al", "N", "N", "N", "N", "Ga", "Ga", "Ga", "Ga", "N", "N", "N", "N", "Al", "Al", "Al", "Al", "N", "N", "N", "N", "Ga", "Ga", "Ga", "Ga", "N", "N", "N", "N", "Al", "Al", "Al", "Al", "N", "N", "N", "N", "Ga", "Ga", "Ga", "Ga", "N", "N", "N", "N", "Al", "Al", "Al", "Al", "N", "N", "N", "N", "Ga", "Ga", "Ga", "Ga", "N", "N", "N", "N", "Al", "Al", "Al", "Al", "N", "N", "N", "N", "Ga", "Ga", "Ni", "Ga", "Ni", "Ni", "Ni", "Ni", "Ga", "Ni", "Ga", "Ga", "Ni", "Ni", "Ni", "Ni", "Ga", "Ni", "Ga", "Ga", "Ni", "Ni", "Ni", "Ni", "Ga", "Ni", "Ga", "Ga"], "cartesian_positions_angstrom": [[6.306, 0.983, -14.581], [3.13, 0.977, -14.582], [6.481, 3.697, -14.58], [2.958, 3.708, -14.575], [4.72, 4.92, -13.33], [4.716, 2.4, -13.17], [1.579, 2.182, -13.179], [4.719, 0.016, -12.997], [6.456, 3.754, -12.094], [2.982, 3.758, -12.089], [4.718, 2.672, -10.629], [6.274, 0.008, -10.471], [3.162, 0.006, -10.474], [1.573, 2.682, -10.446], [3.162, 3.608, -9.915], [6.274, 3.607, -9.915], [1.573, 0.881, -9.905], [4.717, 0.914, -9.88], [4.718, 0.919, -7.93], [1.573, 0.899, -7.928], [3.155, 3.63, -7.934], [6.281, 3.629, -7.934], [7.863, 2.724, -7.294], [3.147, -0.003, -7.28], [6.288, -0.003, -7.28], [4.718, 2.729, -7.269], [-0.001, -0.001, -5.377], [7.863, 2.725, -5.382], [6.291, 5.447, -5.377], [4.718, 2.726, -5.371], [4.718, 0.908, -4.815], [6.292, 3.632, -4.815], [1.573, 0.909, -4.818], [3.144, 3.632, -4.815], [4.718, 0.908, -2.846], [6.291, 3.632, -2.846], [1.573, 0.908, -2.846], [3.145, 3.632, -2.846], [0.0, 0.0, -2.178], [7.864, 2.724, -2.178], [6.291, 5.448, -2.178], [4.718, 2.724, -2.178], [0.0, 0.0, -0.286], [7.864, 2.724, -0.286], [6.291, 5.448, -0.286], [4.718, 2.724, -0.286], [4.718, 0.908, 0.286], [6.291, 3.632, 0.286], [1.573, 0.908, 0.286], [3.145, 3.632, 0.286], [4.718, 0.908, 2.252], [6.291, 3.632, 2.252], [1.573, 0.908, 2.252], [3.145, 3.632, 2.252], [0.0, 0.0, 2.919], [7.864, 2.724, 2.919], [6.291, 5.448, 2.919], [4.718, 2.724, 2.919], [0.005, -0.003, 4.818], [7.862, 2.722, 4.817], [6.296, 5.447, 4.816], [4.717, 2.722, 4.818], [4.725, 0.905, 5.385], [6.289, 3.632, 5.385], [1.58, 0.906, 5.384], [3.142, 3.628, 5.384], [3.128, 3.622, 7.351], [4.74, 0.901, 7.354], [6.281, 3.635, 7.353], [1.597, 0.903, 7.352], [3.174, 5.438, 7.997], [4.704, 2.721, 7.998], [7.84, 2.717, 8.011], [3.174, 0.0, 8.023], [4.684, 2.721, 9.887], [3.228, 5.432, 9.89], [7.801, 2.688, 9.915], [3.188, 0.001, 9.933], [4.82, 0.913, 10.449], [3.08, 3.618, 10.439], [6.221, 3.635, 10.485], [1.633, 0.9, 10.496], [5.31, 0.98, 12.342], [2.681, 3.479, 12.357], [2.365, 0.954, 12.393], [5.791, 3.889, 12.442], [3.825, 5.094, 13.724], [7.098, 2.338, 13.751], [4.141, 2.359, 13.825], [7.37, 5.003, 13.822], [2.478, 0.838, 14.898], [5.615, 3.734, 15.121], [2.505, 3.699, 15.138], [5.644, 1.128, 15.306], [4.081, 5.102, 16.466], [3.897, 2.351, 16.476], [7.191, 5.083, 16.466], [7.373, 2.362, 16.464], [5.633, 3.558, 17.642], [5.63, 0.999, 17.814], [2.483, 1.017, 17.807], [2.491, 3.899, 17.968], [4.059, 2.374, 19.16], [7.024, 5.094, 19.127], [7.202, 2.377, 19.159], [4.24, 5.096, 19.128], [5.633, 0.849, 20.324], [2.485, 3.743, 20.488], [5.63, 3.757, 20.5], [2.482, 1.181, 20.674]]}}, {"contact_face": "(001)", "contact_strains_percent": [-2.4, -5.9], "area_angstrom2": 68.5, "formula": "Al40Ga64N72Ni47", "electron_barrier_eV": 2.1, "hole_barrier_eV": 2.08, "interface_energy_J_per_m2": 1.88, "rough_electron_barrier_at_the_opposite_face_eV": 1.76, "k_mesh": [4, 4, 1], "largest_force_eV_per_angstrom": 0.095, "relaxation_settled": true, "thickest_mixed_layer_angstrom": 0.0, "contact_atoms": 79, "contact_atoms_over_3.6_angstrom_from_the_semiconductors": 59, "structure_from_the_learned_potential": {"lattice_angstrom": [[-3.145, 5.448, 0.0], [-7.864, -8.172, 0.0], [0.109, -1.742, 36.803]], "species": ["Ga", "Ni", "Ni", "Ni", "Ni", "Ni", "Ni", "Ni", "Ga", "Ni", "Ni", "Ga", "Ni", "Ni", "Ga", "Ga", "Ga", "Ga", "Ga", "Ga", "Ni", "Ni", "Ni", "Ni", "Al", "Al", "Al", "Al", "Al", "Al", "N", "Al", "N", "N", "N", "N", "N", "N", "N", "Al", "Ga", "Ga", "Ga", "Ga", "Ga", "Ga", "Ga", "N", "N", "N", "N", "N", "N", "N", "N", "Ga", "Al", "Al", "Al", "Al", "Al", "Al", "Al", "Al", "N", "N", "N", "N", "N", "N", "N", "N", "Ga", "Ga", "Ga", "Ga", "Ga", "Ga", "Ga", "Ga", "N", "N", "N", "N", "N", "N", "N", "N", "Al", "Al", "Al", "Al", "Al", "Al", "Al", "Al", "N", "N", "N", "N", "N", "N", "N", "N", "Ga", "Ga", "Ga", "Ga", "Ga", "Ga", "Ga", "Ga", "N", "N", "N", "N", "N", "N", "N", "N", "Al", "Al", "Al", "Al", "Al", "Al", "Al", "Al", "N", "N", "N", "N", "N", "N", "N", "N", "Ga", "Ga", "Ga", "Ga", "Ga", "Ga", "Ga", "Ga", "N", "N", "N", "N", "N", "N", "N", "N", "Al", "Al", "Al", "Al", "Al", "Al", "Al", "Al", "N", "N", "N", "N", "N", "N", "N", "N", "Ni", "Ni", "Ga", "Ga", "Ga", "Ga", "Ga", "Ga", "Ni", "Ni", "Ni", "Ga", "Ga", "Ni", "Ni", "Ni", "Ni", "Ni", "Ni", "Ni", "Ni", "Ni", "Ni", "Ni", "Ni", "Ga", "Ga", "Ga", "Ga", "Ga", "Ga", "Ni", "Ni", "Ni", "Ni", "Ni", "Ni", "Ga", "Ga", "Ga", "Ni", "Ni", "Ni", "Ni", "Ni", "Ni", "Ni", "Ni", "Ni", "Ga", "Ga", "Ga", "Ga", "Ga", "Ga"], "cartesian_positions_angstrom": [[-8.617, -1.366, -14.988], [-4.695, -4.537, -14.949], [-3.124, -0.002, -14.862], [-9.411, -3.641, -14.919], [-6.253, -1.823, -14.945], [-7.835, -6.355, -14.923], [-7.053, -4.087, -14.931], [-4.684, 2.718, -14.862], [-3.9, -2.281, -14.849], [-5.484, 0.452, -14.846], [-0.759, -0.452, -14.819], [-2.323, 2.263, -14.78], [-7.94, -2.546, -13.074], [-6.158, -5.628, -13.076], [-10.354, -2.362, -12.99], [-2.127, -1.246, -12.962], [-6.9, -0.367, -13.006], [-5.702, -3.309, -12.986], [-4.119, 1.238, -12.942], [-8.388, -4.862, -12.945], [-4.583, -1.128, -12.856], [-6.4, 2.02, -12.836], [-2.972, 3.405, -12.739], [-1.67, 1.143, -12.729], [-7.863, -2.712, -10.576], [-6.278, -5.459, -10.574], [-4.655, -2.692, -10.529], [-4.737, 2.714, -10.488], [-3.156, -0.017, -10.485], [-6.246, 0.024, -10.457], [-1.589, 0.892, -9.892], [-3.169, 5.43, -10.432], [-3.166, 3.619, -9.895], [-6.278, -1.815, -9.937], [-4.71, -4.533, -9.935], [-7.879, -4.552, -9.971], [-9.447, -1.826, -9.926], [-3.117, -1.804, -9.86], [-4.69, 0.918, -9.872], [-1.617, 2.695, -10.499], [-9.428, -1.814, -7.946], [-6.29, -1.823, -7.95], [-4.724, -4.538, -7.948], [-3.143, -1.817, -7.892], [-7.862, -4.541, -7.973], [-4.713, 0.908, -7.889], [-3.149, 3.625, -7.896], [-1.565, 2.727, -7.287], [-11.004, -2.724, -7.285], [-6.297, -0.005, -7.293], [-3.145, -0.001, -7.255], [-4.722, -2.728, -7.283], [-7.862, -2.731, -7.303], [-6.296, -5.447, -7.303], [-4.716, 2.722, -7.256], [-1.577, 0.905, -7.892], [-7.861, -2.727, -5.391], [-6.296, -0.004, -5.382], [-4.716, 2.723, -5.358], [-6.291, -5.447, -5.39], [-4.722, -2.728, -5.377], [-3.145, -0.001, -5.357], [-9.429, -5.444, -5.377], [0.007, 0.001, -5.374], [-9.432, -1.816, -4.822], [-4.721, -4.544, -4.819], [-3.148, -1.82, -4.81], [-7.861, -4.541, -4.818], [-6.294, -1.819, -4.819], [-4.722, 0.904, -4.811], [-3.142, 3.632, -4.814], [-1.569, 0.909, -4.815], [-9.436, -1.816, -2.846], [-4.718, -4.54, -2.846], [-3.145, -1.816, -2.846], [-7.864, -4.54, -2.846], [-6.291, -1.816, -2.846], [-4.718, 0.908, -2.846], [-3.145, 3.632, -2.846], [-1.573, 0.908, -2.846], [-7.864, -2.724, -2.178], [-6.291, 0.0, -2.178], [-4.718, 2.724, -2.178], [-6.291, -5.448, -2.178], [-4.718, -2.724, -2.178], [-3.145, 0.0, -2.178], [-9.436, -5.448, -2.178], [0.0, 0.0, -2.178], [-7.864, -2.724, -0.286], [-6.291, 0.0, -0.286], [-4.718, 2.724, -0.286], [-6.291, -5.448, -0.286], [-4.718, -2.724, -0.286], [-3.145, 0.0, -0.286], [-9.436, -5.448, -0.286], [0.0, 0.0, -0.286], [-9.436, -1.816, 0.286], [-4.718, -4.54, 0.286], [-3.145, -1.816, 0.286], [-7.864, -4.54, 0.286], [-6.291, -1.816, 0.286], [-4.718, 0.908, 0.286], [-3.145, 3.632, 0.286], [-1.573, 0.908, 0.286], [-9.436, -1.816, 2.252], [-4.718, -4.54, 2.252], [-3.145, -1.816, 2.252], [-7.864, -4.54, 2.252], [-6.291, -1.816, 2.252], [-4.718, 0.908, 2.252], [-3.145, 3.632, 2.252], [-1.573, 0.908, 2.252], [-7.864, -2.724, 2.919], [-6.291, 0.0, 2.919], [-4.718, 2.724, 2.919], [-6.291, -5.448, 2.919], [-4.718, -2.724, 2.919], [-3.145, 0.0, 2.919], [-9.436, -5.448, 2.919], [0.0, 0.0, 2.919], [-7.862, -2.723, 4.804], [-6.284, 0.003, 4.809], [-4.719, 2.723, 4.811], [-6.289, -5.447, 4.805], [-4.713, -2.721, 4.811], [-3.146, -0.0, 4.81], [-9.438, -5.45, 4.807], [-0.002, -0.001, 4.808], [-9.439, -1.818, 5.372], [-4.711, -4.538, 5.385], [-3.141, -1.812, 5.413], [-7.866, -4.542, 5.372], [-6.285, -1.812, 5.386], [-4.712, 0.91, 5.415], [-3.152, 3.627, 5.39], [-1.58, 0.904, 5.393], [-4.71, -4.54, 7.336], [-6.288, -1.809, 7.338], [-9.437, -1.816, 7.323], [-7.864, -4.538, 7.323], [-3.158, 3.625, 7.341], [-1.586, 0.902, 7.347], [-3.138, -1.807, 7.376], [-4.708, 0.911, 7.38], [-6.288, -5.445, 7.968], [-7.861, -2.721, 7.974], [-0.009, -0.006, 7.987], [-1.582, 2.722, 7.991], [-4.716, -2.722, 8.02], [-6.283, 0.006, 8.039], [-4.72, 2.725, 8.086], [-3.142, 0.001, 8.102], [-10.984, -2.712, 9.857], [-6.311, -5.462, 9.853], [-9.412, -5.43, 9.864], [-7.889, -2.738, 9.863], [-4.744, -2.744, 9.886], [-6.296, 0.003, 9.92], [-4.709, 2.729, 9.98], [-3.123, 0.016, 10.008], [-9.431, -1.818, 10.382], [-7.857, -4.533, 10.391], [-6.306, -1.822, 10.456], [-4.734, -4.552, 10.468], [-3.119, 3.65, 10.49], [-1.525, 0.936, 10.512], [-3.18, -1.835, 10.564], [-4.721, 0.908, 10.588], [-9.404, -1.688, 12.311], [-7.714, -4.569, 12.32], [-8.665, -6.841, 12.311], [-6.59, -1.966, 12.36], [-2.766, 3.866, 12.379], [-3.49, -2.079, 12.448], [-5.137, -4.806, 12.388], [-4.87, 0.919, 12.549], [-3.974, 2.692, 14.05], [-5.171, -1.006, 14.04], [-6.592, 1.492, 14.014], [-2.654, 0.617, 14.113], [-8.58, -3.103, 14.03], [-0.151, -0.073, 14.149], [-9.368, -5.427, 14.157], [-6.092, -3.497, 14.141], [-7.658, -0.824, 14.17], [-6.952, -5.871, 14.221], [-2.854, -1.624, 14.53], [-2.869, 1.726, 16.239], [-9.194, -1.941, 16.072], [-4.455, -2.815, 16.064], [-1.529, -0.647, 16.235], [-7.854, -4.284, 16.052], [-6.302, 0.226, 16.118], [-4.028, -0.44, 16.221], [-2.461, 4.028, 16.058], [-5.548, -5.005, 16.028], [-8.319, -6.642, 16.09], [-6.708, -2.084, 16.054], [-5.161, 2.349, 16.154], [-3.003, -1.754, 18.09], [-9.295, -5.366, 18.052], [-7.731, -0.839, 18.021], [-10.863, -2.658, 18.046], [-6.155, -3.562, 18.0], [-4.59, 0.984, 18.113], [-2.217, 0.528, 18.142], [-8.507, -3.108, 18.001], [-6.956, 1.44, 18.045], [-3.794, 3.251, 18.079], [-6.938, -5.829, 17.992], [-5.374, -1.301, 18.054], [-2.92, 1.718, 20.057], [-9.209, -1.902, 19.916], [-4.485, -2.826, 19.994], [-1.532, -0.673, 20.051], [-7.809, -4.309, 19.916], [-6.25, 0.241, 19.991], [-3.994, -0.505, 20.017], [-2.418, 4.041, 19.975], [-5.558, -5.034, 19.941], [-8.321, -6.626, 19.966], [-6.74, -2.084, 19.954], [-5.176, 2.457, 20.022]]}, "structure_relaxed_in_r2scan": {"lattice_angstrom": [[-3.145, 5.448, 0.0], [-7.864, -8.172, 0.0], [0.107, -1.734, 36.795]], "species": ["Ga", "Ni", "Ni", "Ni", "Ni", "Ni", "Ni", "Ni", "Ga", "Ni", "Ni", "Ga", "Ni", "Ni", "Ga", "Ga", "Ga", "Ga", "Ga", "Ga", "Ni", "Ni", "Ni", "Ni", "Al", "Al", "Al", "Al", "Al", "Al", "N", "Al", "N", "N", "N", "N", "N", "N", "N", "Al", "Ga", "Ga", "Ga", "Ga", "Ga", "Ga", "Ga", "N", "N", "N", "N", "N", "N", "N", "N", "Ga", "Al", "Al", "Al", "Al", "Al", "Al", "Al", "Al", "N", "N", "N", "N", "N", "N", "N", "N", "Ga", "Ga", "Ga", "Ga", "Ga", "Ga", "Ga", "Ga", "N", "N", "N", "N", "N", "N", "N", "N", "Al", "Al", "Al", "Al", "Al", "Al", "Al", "Al", "N", "N", "N", "N", "N", "N", "N", "N", "Ga", "Ga", "Ga", "Ga", "Ga", "Ga", "Ga", "Ga", "N", "N", "N", "N", "N", "N", "N", "N", "Al", "Al", "Al", "Al", "Al", "Al", "Al", "Al", "N", "N", "N", "N", "N", "N", "N", "N", "Ga", "Ga", "Ga", "Ga", "Ga", "Ga", "Ga", "Ga", "N", "N", "N", "N", "N", "N", "N", "N", "Al", "Al", "Al", "Al", "Al", "Al", "Al", "Al", "N", "N", "N", "N", "N", "N", "N", "N", "Ni", "Ni", "Ga", "Ga", "Ga", "Ga", "Ga", "Ga", "Ni", "Ni", "Ni", "Ga", "Ga", "Ni", "Ni", "Ni", "Ni", "Ni", "Ni", "Ni", "Ni", "Ni", "Ni", "Ni", "Ni", "Ga", "Ga", "Ga", "Ga", "Ga", "Ga", "Ni", "Ni", "Ni", "Ni", "Ni", "Ni", "Ga", "Ga", "Ga", "Ni", "Ni", "Ni", "Ni", "Ni", "Ni", "Ni", "Ni", "Ni", "Ga", "Ga", "Ga", "Ga", "Ga", "Ga"], "cartesian_positions_angstrom": [[-8.621, -1.368, -14.98], [-4.695, -4.53, -14.961], [-3.123, -0.007, -14.877], [-9.414, -3.655, -14.928], [-6.247, -1.826, -14.959], [-7.851, -6.355, -14.933], [-7.053, -4.09, -14.959], [-4.688, 2.717, -14.882], [-3.904, -2.284, -14.848], [-5.485, 0.45, -14.877], [-0.758, -0.456, -14.845], [-2.33, 2.261, -14.795], [-7.932, -2.574, -13.071], [-6.172, -5.605, -13.07], [-10.332, -2.349, -13.0], [-2.155, -1.272, -12.961], [-6.913, -0.383, -13.036], [-5.69, -3.298, -13.006], [-4.104, 1.249, -12.949], [-8.41, -4.879, -12.967], [-4.587, -1.089, -12.861], [-6.379, 1.982, -12.837], [-3.007, 3.443, -12.79], [-1.657, 1.08, -12.787], [-7.868, -2.714, -10.6], [-6.286, -5.458, -10.598], [-4.655, -2.687, -10.548], [-4.731, 2.718, -10.494], [-3.153, -0.01, -10.493], [-6.252, 0.029, -10.483], [-1.592, 0.896, -9.867], [-3.178, 5.43, -10.429], [-3.167, 3.621, -9.87], [-6.277, -1.812, -9.939], [-4.713, -4.528, -9.935], [-7.884, -4.552, -9.961], [-9.451, -1.825, -9.926], [-3.116, -1.8, -9.861], [-4.694, 0.92, -9.873], [-1.623, 2.695, -10.5], [-9.43, -1.813, -7.963], [-6.29, -1.821, -7.972], [-4.724, -4.536, -7.969], [-3.141, -1.813, -7.91], [-7.863, -4.54, -7.987], [-4.712, 0.911, -7.91], [-3.147, 3.628, -7.905], [-1.564, 2.73, -7.27], [-11.002, -2.72, -7.27], [-6.296, -0.002, -7.289], [-3.146, 0.001, -7.248], [-4.721, -2.724, -7.281], [-7.861, -2.728, -7.296], [-6.294, -5.445, -7.295], [-4.718, 2.723, -7.249], [-1.577, 0.908, -7.903], [-7.862, -2.725, -5.397], [-6.297, -0.003, -5.39], [-4.719, 2.723, -5.364], [-6.292, -5.446, -5.396], [-4.724, -2.727, -5.386], [-3.147, -0.0, -5.363], [-9.429, -5.444, -5.378], [0.006, 0.003, -5.377], [-9.432, -1.814, -4.81], [-4.721, -4.542, -4.81], [-3.15, -1.819, -4.801], [-7.86, -4.538, -4.807], [-6.294, -1.817, -4.81], [-4.724, 0.905, -4.802], [-3.144, 3.633, -4.804], [-1.571, 0.909, -4.804], [-9.436, -1.816, -2.846], [-4.718, -4.54, -2.846], [-3.145, -1.816, -2.846], [-7.864, -4.54, -2.846], [-6.291, -1.816, -2.846], [-4.718, 0.908, -2.846], [-3.145, 3.632, -2.846], [-1.573, 0.908, -2.846], [-7.864, -2.724, -2.178], [-6.291, 0.0, -2.178], [-4.718, 2.724, -2.178], [-6.291, -5.448, -2.178], [-4.718, -2.724, -2.178], [-3.145, 0.0, -2.178], [-9.436, -5.448, -2.178], [0.0, 0.0, -2.178], [-7.864, -2.724, -0.286], [-6.291, 0.0, -0.286], [-4.718, 2.724, -0.286], [-6.291, -5.448, -0.286], [-4.718, -2.724, -0.286], [-3.145, 0.0, -0.286], [-9.436, -5.448, -0.286], [0.0, 0.0, -0.286], [-9.436, -1.816, 0.286], [-4.718, -4.54, 0.286], [-3.145, -1.816, 0.286], [-7.864, -4.54, 0.286], [-6.291, -1.816, 0.286], [-4.718, 0.908, 0.286], [-3.145, 3.632, 0.286], [-1.573, 0.908, 0.286], [-9.436, -1.816, 2.252], [-4.718, -4.54, 2.252], [-3.145, -1.816, 2.252], [-7.864, -4.54, 2.252], [-6.291, -1.816, 2.252], [-4.718, 0.908, 2.252], [-3.145, 3.632, 2.252], [-1.573, 0.908, 2.252], [-7.864, -2.724, 2.919], [-6.291, 0.0, 2.919], [-4.718, 2.724, 2.919], [-6.291, -5.448, 2.919], [-4.718, -2.724, 2.919], [-3.145, 0.0, 2.919], [-9.436, -5.448, 2.919], [0.0, 0.0, 2.919], [-7.862, -2.723, 4.812], [-6.284, 0.003, 4.817], [-4.719, 2.723, 4.82], [-6.289, -5.448, 4.813], [-4.713, -2.721, 4.819], [-3.146, -0.0, 4.82], [-9.439, -5.45, 4.815], [-0.004, -0.002, 4.815], [-9.439, -1.818, 5.366], [-4.71, -4.538, 5.381], [-3.141, -1.813, 5.412], [-7.866, -4.542, 5.366], [-6.285, -1.812, 5.382], [-4.713, 0.91, 5.414], [-3.152, 3.627, 5.386], [-1.58, 0.904, 5.388], [-4.706, -4.54, 7.344], [-6.285, -1.807, 7.346], [-9.435, -1.817, 7.327], [-7.861, -4.539, 7.327], [-3.158, 3.624, 7.349], [-1.584, 0.901, 7.355], [-3.135, -1.808, 7.389], [-4.704, 0.912, 7.394], [-6.284, -5.446, 7.954], [-7.858, -2.721, 7.958], [-0.005, -0.005, 7.975], [-1.579, 2.722, 7.977], [-4.715, -2.723, 8.012], [-6.28, 0.006, 8.033], [-4.717, 2.726, 8.083], [-3.138, 0.0, 8.095], [-10.981, -2.712, 9.862], [-6.309, -5.463, 9.852], [-9.409, -5.429, 9.865], [-7.887, -2.736, 9.858], [-4.748, -2.746, 9.893], [-6.294, 0.0, 9.934], [-4.704, 2.728, 10.001], [-3.12, 0.015, 10.024], [-9.428, -1.815, 10.361], [-7.85, -4.533, 10.364], [-6.312, -1.824, 10.448], [-4.737, -4.558, 10.455], [-3.11, 3.654, 10.483], [-1.518, 0.94, 10.499], [-3.184, -1.841, 10.557], [-4.718, 0.906, 10.581], [-9.377, -1.73, 12.314], [-7.74, -4.534, 12.322], [-8.64, -6.818, 12.301], [-6.636, -2.006, 12.357], [-2.692, 3.901, 12.377], [-3.51, -2.091, 12.45], [-5.131, -4.801, 12.375], [-4.835, 0.919, 12.558], [-3.974, 2.726, 14.014], [-5.204, -1.004, 14.003], [-6.562, 1.486, 13.996], [-2.64, 0.633, 14.063], [-8.568, -3.106, 14.047], [-0.146, -0.048, 14.136], [-9.365, -5.43, 14.153], [-6.05, -3.511, 14.128], [-7.675, -0.802, 14.156], [-6.953, -5.862, 14.19], [-2.874, -1.609, 14.504], [-2.862, 1.719, 16.207], [-9.2, -1.937, 16.048], [-4.454, -2.819, 16.044], [-1.545, -0.63, 16.195], [-7.85, -4.276, 16.031], [-6.311, 0.227, 16.113], [-4.048, -0.434, 16.166], [-2.478, 4.025, 16.016], [-5.558, -5.01, 16.004], [-8.314, -6.628, 16.058], [-6.707, -2.079, 16.013], [-5.156, 2.352, 16.1], [-3.006, -1.751, 18.047], [-9.295, -5.366, 18.028], [-7.741, -0.839, 18.001], [-10.876, -2.654, 18.011], [-6.16, -3.558, 17.971], [-4.598, 0.991, 18.071], [-2.229, 0.529, 18.111], [-8.52, -3.108, 17.972], [-6.961, 1.444, 18.019], [-3.795, 3.252, 18.048], [-6.941, -5.827, 17.972], [-5.378, -1.296, 18.026], [-2.923, 1.712, 20.026], [-9.212, -1.916, 19.9], [-4.482, -2.833, 19.966], [-1.541, -0.658, 20.019], [-7.819, -4.287, 19.901], [-6.255, 0.257, 19.964], [-4.005, -0.509, 19.982], [-2.428, 4.04, 19.951], [-5.574, -5.04, 19.915], [-8.314, -6.61, 19.935], [-6.74, -2.075, 19.93], [-5.172, 2.471, 19.988]]}}, {"contact_face": "(021)", "contact_strains_percent": [3.9, -5.9], "area_angstrom2": 34.3, "formula": "Al20Ga31N36Ni21", "electron_barrier_eV": 2.04, "hole_barrier_eV": 2.15, "interface_energy_J_per_m2": 2.23, "rough_electron_barrier_at_the_opposite_face_eV": 1.15, "k_mesh": [6, 6, 1], "largest_force_eV_per_angstrom": 0.109, "relaxation_settled": true, "thickest_mixed_layer_angstrom": 0.0, "contact_atoms": 36, "contact_atoms_over_3.6_angstrom_from_the_semiconductors": 25, "structure_from_the_learned_potential": {"lattice_angstrom": [[6.291, 0.0, 0.0], [3.145, 5.448, 0.0], [2.469, -0.694, 35.912]], "species": ["Ga", "Ni", "Ga", "Ga", "Ni", "Ni", "Ni", "Ni", "Ga", "Ga", "Ni", "Ga", "Al", "Al", "N", "Al", "N", "N", "N", "Al", "Ga", "Ga", "Ga", "N", "N", "N", "N", "Ga", "Al", "Al", "Al", "Al", "N", "N", "N", "N", "Ga", "Ga", "Ga", "Ga", "N", "N", "N", "N", "Al", "Al", "Al", "Al", "N", "N", "N", "N", "Ga", "Ga", "Ga", "Ga", "N", "N", "N", "N", "Al", "Al", "Al", "Al", "N", "N", "N", "N", "Ga", "Ga", "Ga", "Ga", "N", "N", "N", "N", "Al", "Al", "Al", "Al", "N", "N", "N", "N", "Ga", "Ga", "Ni", "Ga", "Ni", "Ni", "Ni", "Ni", "Ga", "Ni", "Ga", "Ga", "Ni", "Ni", "Ni", "Ni", "Ga", "Ni", "Ga", "Ga", "Ni", "Ni", "Ni", "Ni"], "cartesian_positions_angstrom": [[1.922, 0.706, -15.574], [7.29, 4.869, -15.364], [5.817, 2.089, -15.408], [3.126, 3.638, -15.187], [5.239, 4.129, -14.196], [3.759, 1.564, -14.191], [6.276, 0.278, -13.845], [7.617, 2.592, -13.833], [7.43, 4.79, -12.898], [5.483, 2.283, -12.744], [3.328, 3.535, -12.501], [2.056, 0.617, -12.74], [7.868, 2.752, -10.586], [9.413, 5.426, -10.582], [1.552, 0.918, -9.99], [4.715, 2.726, -10.385], [6.312, 3.62, -9.886], [4.739, 0.894, -9.884], [3.132, 3.636, -9.913], [3.172, -0.015, -10.404], [4.73, 0.898, -7.902], [3.14, 3.633, -7.9], [6.305, 3.626, -7.903], [3.136, 0.005, -7.303], [4.721, 2.722, -7.291], [1.577, 2.715, -7.28], [9.445, 5.447, -7.28], [1.56, 0.914, -7.944], [0.006, -0.001, -5.367], [7.867, 2.719, -5.367], [6.29, 5.448, -5.38], [4.722, 2.722, -5.373], [4.72, 0.905, -4.826], [6.293, 3.63, -4.826], [1.575, 0.905, -4.818], [3.148, 3.629, -4.821], [4.718, 0.908, -2.846], [6.291, 3.632, -2.846], [1.573, 0.908, -2.846], [3.145, 3.632, -2.846], [0.0, 0.0, -2.178], [7.864, 2.724, -2.178], [6.291, 5.448, -2.178], [4.718, 2.724, -2.178], [0.0, 0.0, -0.286], [7.864, 2.724, -0.286], [6.291, 5.448, -0.286], [4.718, 2.724, -0.286], [4.718, 0.908, 0.286], [6.291, 3.632, 0.286], [1.573, 0.908, 0.286], [3.145, 3.632, 0.286], [4.718, 0.908, 2.252], [6.291, 3.632, 2.252], [1.573, 0.908, 2.252], [3.145, 3.632, 2.252], [0.0, 0.0, 2.919], [7.864, 2.724, 2.919], [6.291, 5.448, 2.919], [4.718, 2.724, 2.919], [0.002, 0.002, 4.812], [7.867, 2.728, 4.81], [6.29, 5.446, 4.81], [4.718, 2.722, 4.811], [4.716, 0.904, 5.391], [6.29, 3.629, 5.39], [1.575, 0.913, 5.388], [3.148, 3.634, 5.393], [1.58, 0.928, 7.342], [4.708, 0.896, 7.348], [6.285, 3.62, 7.346], [3.156, 3.641, 7.352], [0.012, 0.019, 8.012], [6.273, 5.433, 8.018], [7.872, 2.744, 8.029], [4.714, 2.706, 8.022], [0.029, 0.044, 9.886], [6.244, 5.396, 9.903], [7.87, 2.781, 9.922], [4.72, 2.692, 9.912], [4.685, 0.836, 10.455], [3.191, 3.687, 10.458], [1.6, 0.97, 10.503], [6.27, 3.592, 10.522], [4.502, 0.405, 12.338], [3.603, 3.919, 12.363], [5.929, 2.924, 12.375], [1.716, 1.39, 12.475], [5.565, 4.915, 13.753], [7.909, 3.707, 13.749], [3.833, 2.065, 13.837], [6.237, 0.566, 13.852], [5.989, 2.724, 14.916], [1.917, 1.457, 15.129], [3.509, 4.13, 15.154], [4.172, 0.144, 15.325], [6.262, 0.763, 16.496], [7.802, 3.467, 16.492], [3.982, 2.258, 16.496], [5.384, 4.692, 16.478], [2.07, 1.352, 17.667], [4.279, 0.074, 17.842], [5.858, 2.799, 17.819], [3.34, 4.247, 17.983], [5.44, 4.817, 19.158], [3.9, 2.146, 19.157], [6.347, 0.915, 19.158], [7.732, 3.313, 19.16]]}, "structure_relaxed_in_r2scan": {"lattice_angstrom": [[6.291, 0.0, 0.0], [3.145, 5.448, 0.0], [2.479, -0.682, 36.053]], "species": ["Ga", "Ni", "Ga", "Ga", "Ni", "Ni", "Ni", "Ni", "Ga", "Ga", "Ni", "Ga", "Al", "Al", "N", "Al", "N", "N", "N", "Al", "Ga", "Ga", "Ga", "N", "N", "N", "N", "Ga", "Al", "Al", "Al", "Al", "N", "N", "N", "N", "Ga", "Ga", "Ga", "Ga", "N", "N", "N", "N", "Al", "Al", "Al", "Al", "N", "N", "N", "N", "Ga", "Ga", "Ga", "Ga", "N", "N", "N", "N", "Al", "Al", "Al", "Al", "N", "N", "N", "N", "Ga", "Ga", "Ga", "Ga", "N", "N", "N", "N", "Al", "Al", "Al", "Al", "N", "N", "N", "N", "Ga", "Ga", "Ni", "Ga", "Ni", "Ni", "Ni", "Ni", "Ga", "Ni", "Ga", "Ga", "Ni", "Ni", "Ni", "Ni", "Ga", "Ni", "Ga", "Ga", "Ni", "Ni", "Ni", "Ni"], "cartesian_positions_angstrom": [[1.906, 0.713, -15.727], [7.278, 4.873, -15.505], [5.766, 2.113, -15.547], [3.125, 3.635, -15.314], [5.252, 4.17, -14.339], [3.718, 1.531, -14.318], [6.22, 0.31, -14.025], [7.573, 2.6, -14.006], [7.404, 4.793, -12.999], [5.411, 2.325, -12.837], [3.246, 3.603, -12.708], [1.995, 0.617, -12.819], [7.898, 2.764, -10.558], [9.425, 5.398, -10.557], [1.55, 0.925, -9.953], [4.744, 2.71, -10.443], [6.319, 3.634, -9.898], [4.733, 0.883, -9.902], [3.172, 3.617, -9.874], [3.154, -0.004, -10.468], [4.728, 0.895, -7.931], [3.155, 3.627, -7.908], [6.307, 3.631, -7.929], [3.138, 0.006, -7.288], [4.734, 2.715, -7.277], [1.58, 2.72, -7.27], [9.444, 5.445, -7.271], [1.562, 0.916, -7.952], [0.005, -0.001, -5.373], [7.867, 2.721, -5.372], [6.29, 5.449, -5.382], [4.724, 2.72, -5.377], [4.719, 0.905, -4.813], [6.294, 3.633, -4.813], [1.575, 0.907, -4.808], [3.15, 3.63, -4.813], [4.718, 0.908, -2.846], [6.291, 3.632, -2.846], [1.573, 0.908, -2.846], [3.145, 3.632, -2.846], [0.0, 0.0, -2.178], [7.864, 2.724, -2.178], [6.291, 5.448, -2.178], [4.718, 2.724, -2.178], [0.0, 0.0, -0.286], [7.864, 2.724, -0.286], [6.291, 5.448, -0.286], [4.718, 2.724, -0.286], [4.718, 0.908, 0.286], [6.291, 3.632, 0.286], [1.573, 0.908, 0.286], [3.145, 3.632, 0.286], [4.718, 0.908, 2.252], [6.291, 3.632, 2.252], [1.573, 0.908, 2.252], [3.145, 3.632, 2.252], [0.0, 0.0, 2.919], [7.864, 2.724, 2.919], [6.291, 5.448, 2.919], [4.718, 2.724, 2.919], [-0.001, 0.002, 4.815], [7.863, 2.727, 4.814], [6.286, 5.445, 4.814], [4.714, 2.721, 4.815], [4.712, 0.903, 5.386], [6.286, 3.628, 5.385], [1.572, 0.913, 5.383], [3.146, 3.635, 5.388], [1.575, 0.929, 7.346], [4.701, 0.892, 7.35], [6.279, 3.616, 7.35], [3.152, 3.641, 7.355], [0.006, 0.019, 8.001], [6.267, 5.43, 8.004], [7.869, 2.745, 8.016], [4.708, 2.7, 8.014], [0.019, 0.046, 9.888], [6.231, 5.39, 9.897], [7.863, 2.784, 9.921], [4.706, 2.686, 9.913], [4.67, 0.826, 10.45], [3.186, 3.692, 10.447], [1.596, 0.973, 10.482], [6.258, 3.584, 10.498], [4.472, 0.37, 12.34], [3.623, 3.911, 12.35], [5.93, 2.903, 12.382], [1.7, 1.398, 12.45], [5.578, 4.946, 13.725], [7.936, 3.687, 13.732], [3.835, 2.072, 13.823], [6.238, 0.586, 13.815], [5.998, 2.736, 14.895], [1.926, 1.458, 15.122], [3.518, 4.156, 15.135], [4.175, 0.146, 15.308], [6.258, 0.777, 16.466], [7.802, 3.479, 16.462], [3.987, 2.273, 16.467], [5.389, 4.699, 16.454], [2.074, 1.364, 17.644], [4.283, 0.09, 17.825], [5.85, 2.816, 17.809], [3.336, 4.261, 17.974], [5.439, 4.839, 19.152], [3.891, 2.156, 19.156], [6.343, 0.93, 19.131], [7.728, 3.333, 19.13]]}}, {"contact_face": "(010)", "contact_strains_percent": [-1.8, -5.9], "area_angstrom2": 68.5, "formula": "Al40Ga64N72Ni49", "electron_barrier_eV": 2.0, "hole_barrier_eV": 2.18, "interface_energy_J_per_m2": 2.07, "rough_electron_barrier_at_the_opposite_face_eV": 1.61, "k_mesh": [4, 4, 1], "largest_force_eV_per_angstrom": 0.016, "relaxation_settled": true, "thickest_mixed_layer_angstrom": 0.0, "contact_atoms": 81, "contact_atoms_over_3.6_angstrom_from_the_semiconductors": 60, "structure_from_the_learned_potential": {"lattice_angstrom": [[6.291, 0.0, 0.0], [0.0, 10.896, 0.0], [1.33, -2.527, 36.893]], "species": ["Ga", "Ga", "Ni", "Ni", "Ni", "Ni", "Ga", "Ni", "Ni", "Ni", "Ni", "Ni", "Ga", "Ga", "Ni", "Ni", "Ga", "Ni", "Ni", "Ga", "Ga", "Ni", "Ga", "Ni", "Al", "Al", "Al", "Al", "Al", "Al", "Al", "N", "N", "N", "N", "N", "N", "N", "N", "Al", "Ga", "Ga", "Ga", "Ga", "Ga", "Ga", "Ga", "N", "N", "N", "N", "N", "N", "N", "N", "Ga", "Al", "Al", "Al", "Al", "Al", "Al", "Al", "Al", "N", "N", "N", "N", "N", "N", "N", "N", "Ga", "Ga", "Ga", "Ga", "Ga", "Ga", "Ga", "Ga", "N", "N", "N", "N", "N", "N", "N", "N", "Al", "Al", "Al", "Al", "Al", "Al", "Al", "Al", "N", "N", "N", "N", "N", "N", "N", "N", "Ga", "Ga", "Ga", "Ga", "Ga", "Ga", "Ga", "Ga", "N", "N", "N", "N", "N", "N", "N", "N", "Al", "Al", "Al", "Al", "Al", "Al", "Al", "Al", "N", "N", "N", "N", "N", "N", "N", "N", "Ga", "Ga", "Ga", "Ga", "Ga", "Ga", "Ga", "Ga", "N", "N", "N", "N", "N", "N", "N", "N", "Al", "Al", "Al", "Al", "Al", "Al", "Al", "Al", "N", "N", "N", "N", "N", "N", "N", "N", "Ga", "Ga", "Ni", "Ni", "Ni", "Ga", "Ga", "Ni", "Ga", "Ni", "Ni", "Ni", "Ga", "Ni", "Ni", "Ga", "Ni", "Ni", "Ga", "Ni", "Ni", "Ga", "Ga", "Ga", "Ni", "Ni", "Ni", "Ni", "Ni", "Ni", "Ga", "Ga", "Ga", "Ni", "Ni", "Ni", "Ga", "Ga", "Ga", "Ni", "Ni", "Ni", "Ni", "Ni", "Ni", "Ga", "Ga", "Ga", "Ni", "Ni", "Ni", "Ni", "Ni", "Ni", "Ga", "Ga", "Ga"], "cartesian_positions_angstrom": [[1.659, 5.174, -14.982], [1.653, 1.545, -14.854], [4.796, 5.179, -14.939], [0.206, 3.355, -14.93], [3.106, 6.993, -14.953], [3.102, 3.35, -14.927], [1.659, 8.795, -14.856], [0.208, 6.991, -14.951], [4.805, 1.532, -14.843], [3.09, -0.278, -14.892], [0.226, -0.281, -14.895], [4.806, 8.805, -14.82], [4.802, 6.995, -13.102], [4.798, 3.39, -13.123], [3.228, 5.196, -13.084], [0.069, 5.2, -13.088], [4.81, -0.306, -13.12], [0.062, 1.548, -12.839], [3.25, 1.541, -12.853], [1.662, 6.89, -12.799], [1.652, 3.417, -12.873], [3.169, 8.77, -12.824], [1.656, -0.239, -12.835], [6.47, 8.762, -12.828], [3.15, 5.423, -10.577], [0.006, 5.425, -10.583], [4.715, 2.667, -10.487], [4.717, 8.2, -10.528], [3.15, 0.039, -10.478], [1.566, 2.657, -10.399], [1.575, 8.223, -10.492], [6.28, 9.108, -9.928], [4.723, 6.364, -9.978], [6.28, 3.618, -9.914], [3.147, 3.615, -9.914], [1.577, 6.369, -9.956], [3.154, 9.108, -9.92], [4.724, 0.886, -9.864], [1.578, 0.875, -9.816], [6.302, 10.939, -10.486], [4.72, 6.353, -7.976], [6.284, 3.637, -7.926], [3.15, 3.635, -7.927], [1.575, 6.353, -7.965], [3.15, 9.083, -7.916], [4.72, 0.902, -7.886], [1.575, 0.897, -7.86], [6.287, 10.887, -7.252], [1.573, 8.169, -7.301], [4.718, 8.162, -7.298], [6.29, 5.457, -7.306], [3.149, 5.455, -7.305], [1.57, 2.732, -7.278], [4.717, 2.724, -7.275], [3.152, 10.886, -7.252], [6.287, 9.084, -7.92], [6.291, 5.453, -5.391], [1.573, 8.167, -5.385], [-0.001, -0.005, -5.357], [1.573, 2.731, -5.372], [3.148, 5.452, -5.39], [4.72, 8.165, -5.384], [3.149, 10.891, -5.356], [4.718, 2.728, -5.37], [4.718, 6.354, -4.821], [0.0, 9.072, -4.817], [4.718, 0.91, -4.807], [-0.0, 3.637, -4.818], [1.573, 6.354, -4.823], [3.146, 9.071, -4.816], [1.573, 0.91, -4.812], [3.145, 3.636, -4.817], [4.718, 6.356, -2.846], [0.0, 9.08, -2.846], [4.718, 0.908, -2.846], [0.0, 3.632, -2.846], [1.573, 6.356, -2.846], [3.145, 9.08, -2.846], [1.573, 0.908, -2.846], [3.145, 3.632, -2.846], [6.291, 5.448, -2.178], [1.573, 8.172, -2.178], [0.0, 0.0, -2.178], [1.573, 2.724, -2.178], [3.145, 5.448, -2.178], [4.718, 8.172, -2.178], [3.145, 10.896, -2.178], [4.718, 2.724, -2.178], [6.291, 5.448, -0.286], [1.573, 8.172, -0.286], [0.0, 0.0, -0.286], [1.573, 2.724, -0.286], [3.145, 5.448, -0.286], [4.718, 8.172, -0.286], [3.145, 10.896, -0.286], [4.718, 2.724, -0.286], [4.718, 6.356, 0.286], [0.0, 9.08, 0.286], [4.718, 0.908, 0.286], [0.0, 3.632, 0.286], [1.573, 6.356, 0.286], [3.145, 9.08, 0.286], [1.573, 0.908, 0.286], [3.145, 3.632, 0.286], [4.718, 6.356, 2.252], [0.0, 9.08, 2.252], [4.718, 0.908, 2.252], [0.0, 3.632, 2.252], [1.573, 6.356, 2.252], [3.145, 9.08, 2.252], [1.573, 0.908, 2.252], [3.145, 3.632, 2.252], [6.291, 5.448, 2.919], [1.573, 8.172, 2.919], [0.0, 0.0, 2.919], [1.573, 2.724, 2.919], [3.145, 5.448, 2.919], [4.718, 8.172, 2.919], [3.145, 10.896, 2.919], [4.718, 2.724, 2.919], [6.291, 5.444, 4.802], [1.575, 8.178, 4.805], [0.002, 0.006, 4.814], [1.574, 2.718, 4.813], [3.145, 5.444, 4.806], [4.718, 8.178, 4.805], [3.148, 10.9, 4.812], [4.719, 2.718, 4.813], [4.719, 6.358, 5.362], [0.0, 9.09, 5.379], [4.719, 0.904, 5.421], [-0.0, 3.622, 5.395], [1.57, 6.358, 5.361], [3.145, 9.092, 5.393], [1.577, 0.904, 5.42], [3.144, 3.62, 5.394], [1.562, 6.359, 7.305], [4.72, 6.36, 7.306], [0.0, 9.099, 7.325], [3.143, 3.615, 7.351], [3.146, 9.108, 7.35], [6.286, 3.618, 7.353], [4.718, 0.901, 7.39], [1.586, 0.901, 7.388], [3.14, 5.45, 7.935], [6.286, 5.444, 7.97], [1.568, 8.183, 7.968], [4.722, 8.185, 7.972], [1.566, 2.714, 8.061], [4.715, 2.715, 8.059], [0.01, 10.894, 8.072], [3.152, 0.006, 8.126], [3.142, 5.499, 9.797], [1.553, 8.151, 9.832], [4.725, 8.155, 9.838], [6.28, 5.48, 9.858], [1.566, 2.742, 9.947], [4.721, 2.732, 9.949], [0.02, 10.881, 9.959], [3.173, 0.004, 10.058], [4.699, 6.361, 10.371], [1.57, 6.356, 10.366], [3.144, 3.679, 10.434], [3.138, 9.027, 10.468], [6.272, 3.666, 10.509], [6.292, 9.037, 10.501], [1.59, 0.911, 10.664], [4.767, 0.918, 10.6], [3.072, 8.213, 12.22], [3.031, 4.307, 12.243], [1.447, 6.309, 12.312], [4.655, 6.309, 12.333], [1.306, 2.078, 12.405], [6.155, 4.23, 12.43], [6.163, 8.338, 12.413], [1.223, 10.536, 12.326], [5.375, 0.898, 12.483], [1.558, 4.348, 14.14], [1.562, 8.209, 14.14], [4.434, 4.49, 14.197], [3.045, 9.995, 14.126], [4.432, 8.09, 14.211], [6.063, 2.573, 14.222], [3.067, 2.562, 14.152], [6.075, 9.99, 14.21], [6.203, 6.283, 14.202], [2.932, 6.281, 14.216], [1.54, 0.825, 14.413], [4.419, 0.818, 14.562], [6.15, 8.095, 15.915], [6.163, 0.827, 16.093], [6.147, 4.466, 15.911], [4.562, 9.867, 16.225], [4.556, 2.684, 16.218], [4.57, 6.284, 16.16], [1.415, 9.88, 16.193], [1.42, 2.672, 16.181], [1.416, 6.28, 16.18], [2.986, 8.088, 16.367], [2.956, 0.822, 16.473], [2.988, 4.473, 16.359], [1.282, 8.085, 18.12], [1.253, 0.822, 18.165], [1.278, 4.473, 18.096], [6.135, 9.884, 18.144], [6.138, 2.663, 18.114], [6.13, 6.282, 18.103], [4.692, 8.084, 18.128], [4.714, 0.824, 18.141], [4.697, 4.472, 18.104], [2.984, 9.895, 18.144], [2.982, 2.654, 18.124], [2.991, 6.28, 18.111], [2.986, 8.083, 19.862], [2.99, 0.82, 19.842], [2.986, 4.478, 19.83], [1.41, 9.899, 20.086], [1.403, 2.649, 20.03], [1.4, 6.283, 20.063], [4.56, 9.897, 20.084], [4.566, 2.65, 20.023], [4.573, 6.283, 20.067], [6.133, 8.09, 20.289], [6.127, 0.819, 20.265], [6.133, 4.473, 20.241]]}, "structure_relaxed_in_r2scan": {"lattice_angstrom": [[6.291, 0.0, 0.0], [0.0, 10.896, 0.0], [1.288, -2.495, 36.94]], "species": ["Ga", "Ga", "Ni", "Ni", "Ni", "Ni", "Ga", "Ni", "Ni", "Ni", "Ni", "Ni", "Ga", "Ga", "Ni", "Ni", "Ga", "Ni", "Ni", "Ga", "Ga", "Ni", "Ga", "Ni", "Al", "Al", "Al", "Al", "Al", "Al", "Al", "N", "N", "N", "N", "N", "N", "N", "N", "Al", "Ga", "Ga", "Ga", "Ga", "Ga", "Ga", "Ga", "N", "N", "N", "N", "N", "N", "N", "N", "Ga", "Al", "Al", "Al", "Al", "Al", "Al", "Al", "Al", "N", "N", "N", "N", "N", "N", "N", "N", "Ga", "Ga", "Ga", "Ga", "Ga", "Ga", "Ga", "Ga", "N", "N", "N", "N", "N", "N", "N", "N", "Al", "Al", "Al", "Al", "Al", "Al", "Al", "Al", "N", "N", "N", "N", "N", "N", "N", "N", "Ga", "Ga", "Ga", "Ga", "Ga", "Ga", "Ga", "Ga", "N", "N", "N", "N", "N", "N", "N", "N", "Al", "Al", "Al", "Al", "Al", "Al", "Al", "Al", "N", "N", "N", "N", "N", "N", "N", "N", "Ga", "Ga", "Ga", "Ga", "Ga", "Ga", "Ga", "Ga", "N", "N", "N", "N", "N", "N", "N", "N", "Al", "Al", "Al", "Al", "Al", "Al", "Al", "Al", "N", "N", "N", "N", "N", "N", "N", "N", "Ga", "Ga", "Ni", "Ni", "Ni", "Ga", "Ga", "Ni", "Ga", "Ni", "Ni", "Ni", "Ga", "Ni", "Ni", "Ga", "Ni", "Ni", "Ga", "Ni", "Ni", "Ga", "Ga", "Ga", "Ni", "Ni", "Ni", "Ni", "Ni", "Ni", "Ga", "Ga", "Ga", "Ni", "Ni", "Ni", "Ga", "Ga", "Ga", "Ni", "Ni", "Ni", "Ni", "Ni", "Ni", "Ga", "Ga", "Ga", "Ni", "Ni", "Ni", "Ni", "Ni", "Ni", "Ga", "Ga", "Ga"], "cartesian_positions_angstrom": [[1.68, 5.143, -14.974], [1.679, 1.508, -14.857], [4.819, 5.138, -14.978], [0.219, 3.315, -14.936], [3.148, 6.96, -14.968], [3.132, 3.313, -14.943], [1.686, 8.756, -14.897], [0.215, 6.96, -14.967], [4.827, 1.494, -14.877], [3.126, -0.314, -14.903], [0.242, -0.317, -14.907], [4.831, 8.775, -14.871], [4.825, 6.975, -13.11], [4.813, 3.337, -13.138], [3.288, 5.164, -13.075], [0.051, 5.163, -13.075], [4.838, -0.353, -13.111], [0.062, 1.496, -12.826], [3.302, 1.472, -12.842], [1.683, 6.845, -12.824], [1.678, 3.379, -12.903], [3.204, 8.748, -12.884], [1.676, -0.271, -12.822], [6.487, 8.738, -12.897], [3.152, 5.427, -10.594], [-0.0, 5.428, -10.597], [4.705, 2.666, -10.507], [4.713, 8.207, -10.529], [3.156, 0.047, -10.479], [1.552, 2.662, -10.426], [1.572, 8.226, -10.496], [6.28, 9.115, -9.914], [4.722, 6.37, -9.968], [6.269, 3.618, -9.913], [3.138, 3.614, -9.918], [1.576, 6.371, -9.958], [3.15, 9.115, -9.905], [4.724, 0.892, -9.848], [1.577, 0.882, -9.824], [6.296, 10.946, -10.49], [4.718, 6.359, -7.989], [6.278, 3.639, -7.946], [3.143, 3.638, -7.948], [1.572, 6.358, -7.981], [3.148, 9.086, -7.93], [4.718, 0.906, -7.895], [1.571, 0.899, -7.879], [6.286, 10.89, -7.246], [1.57, 8.171, -7.292], [4.717, 8.167, -7.287], [6.289, 5.459, -7.299], [3.146, 5.458, -7.301], [1.566, 2.734, -7.276], [4.711, 2.73, -7.269], [3.148, 10.891, -7.246], [6.284, 9.087, -7.935], [6.289, 5.454, -5.397], [1.571, 8.169, -5.389], [-0.003, -0.002, -5.361], [1.57, 2.734, -5.379], [3.145, 5.454, -5.397], [4.717, 8.168, -5.387], [3.146, 10.895, -5.361], [4.715, 2.732, -5.376], [4.717, 6.356, -4.813], [-0.001, 9.077, -4.808], [4.717, 0.914, -4.801], [-0.003, 3.64, -4.81], [1.572, 6.357, -4.815], [3.144, 9.077, -4.808], [1.571, 0.914, -4.804], [3.142, 3.64, -4.81], [4.718, 6.356, -2.846], [0.0, 9.08, -2.846], [4.718, 0.908, -2.846], [0.0, 3.632, -2.846], [1.573, 6.356, -2.846], [3.145, 9.08, -2.846], [1.573, 0.908, -2.846], [3.145, 3.632, -2.846], [6.291, 5.448, -2.178], [1.573, 8.172, -2.178], [0.0, 0.0, -2.178], [1.573, 2.724, -2.178], [3.145, 5.448, -2.178], [4.718, 8.172, -2.178], [3.145, 10.896, -2.178], [4.718, 2.724, -2.178], [6.291, 5.448, -0.286], [1.573, 8.172, -0.286], [0.0, 0.0, -0.286], [1.573, 2.724, -0.286], [3.145, 5.448, -0.286], [4.718, 8.172, -0.286], [3.145, 10.896, -0.286], [4.718, 2.724, -0.286], [4.718, 6.356, 0.286], [0.0, 9.08, 0.286], [4.718, 0.908, 0.286], [0.0, 3.632, 0.286], [1.573, 6.356, 0.286], [3.145, 9.08, 0.286], [1.573, 0.908, 0.286], [3.145, 3.632, 0.286], [4.718, 6.356, 2.252], [0.0, 9.08, 2.252], [4.718, 0.908, 2.252], [0.0, 3.632, 2.252], [1.573, 6.356, 2.252], [3.145, 9.08, 2.252], [1.573, 0.908, 2.252], [3.145, 3.632, 2.252], [6.291, 5.448, 2.919], [1.573, 8.172, 2.919], [0.0, 0.0, 2.919], [1.573, 2.724, 2.919], [3.145, 5.448, 2.919], [4.718, 8.172, 2.919], [3.145, 10.896, 2.919], [4.718, 2.724, 2.919], [6.29, 5.446, 4.808], [1.575, 8.179, 4.81], [0.003, 0.008, 4.819], [1.574, 2.719, 4.819], [3.145, 5.445, 4.812], [4.718, 8.18, 4.81], [3.149, 10.901, 4.818], [4.719, 2.719, 4.819], [4.719, 6.362, 5.357], [0.001, 9.092, 5.375], [4.72, 0.906, 5.417], [0.0, 3.625, 5.39], [1.57, 6.361, 5.356], [3.146, 9.094, 5.388], [1.579, 0.906, 5.417], [3.146, 3.623, 5.389], [1.562, 6.359, 7.308], [4.72, 6.362, 7.308], [0.002, 9.102, 7.329], [3.146, 3.616, 7.356], [3.148, 9.11, 7.354], [6.287, 3.619, 7.357], [4.723, 0.902, 7.397], [1.592, 0.904, 7.396], [3.142, 5.452, 7.922], [6.285, 5.445, 7.956], [1.57, 8.183, 7.956], [4.725, 8.185, 7.96], [1.569, 2.72, 8.05], [4.717, 2.716, 8.05], [0.016, 10.895, 8.066], [3.158, 0.006, 8.113], [3.139, 5.504, 9.796], [1.55, 8.15, 9.832], [4.724, 8.156, 9.84], [6.274, 5.481, 9.852], [1.57, 2.746, 9.95], [4.723, 2.735, 9.958], [0.031, 10.884, 9.968], [3.174, 0.008, 10.063], [4.698, 6.364, 10.351], [1.562, 6.357, 10.34], [3.15, 3.692, 10.418], [3.139, 9.027, 10.45], [6.273, 3.677, 10.489], [6.29, 9.038, 10.492], [1.598, 0.919, 10.632], [4.775, 0.917, 10.598], [3.054, 8.224, 12.221], [3.019, 4.303, 12.237], [1.469, 6.302, 12.303], [4.633, 6.31, 12.325], [1.303, 1.977, 12.402], [6.175, 4.212, 12.417], [6.159, 8.314, 12.41], [1.26, 10.425, 12.416], [5.394, 0.87, 12.491], [1.545, 4.346, 14.132], [1.544, 8.222, 14.128], [4.443, 4.466, 14.167], [3.07, 9.979, 14.139], [4.441, 8.074, 14.197], [6.059, 2.549, 14.215], [3.034, 2.557, 14.14], [6.026, 9.991, 14.227], [6.194, 6.272, 14.179], [2.925, 6.276, 14.214], [1.519, 0.794, 14.412], [4.4, 0.832, 14.56], [6.14, 8.088, 15.885], [6.146, 0.821, 16.088], [6.138, 4.457, 15.879], [4.541, 9.863, 16.25], [4.538, 2.684, 16.229], [4.55, 6.272, 16.148], [1.406, 9.874, 16.196], [1.412, 2.66, 16.172], [1.416, 6.279, 16.172], [2.975, 8.084, 16.354], [2.952, 0.819, 16.476], [2.972, 4.465, 16.344], [1.279, 8.076, 18.128], [1.245, 0.82, 18.167], [1.272, 4.471, 18.105], [6.125, 9.875, 18.143], [6.125, 2.664, 18.114], [6.114, 6.277, 18.083], [4.666, 8.079, 18.133], [4.694, 0.82, 18.157], [4.671, 4.47, 18.109], [2.961, 9.892, 18.161], [2.959, 2.652, 18.132], [2.978, 6.275, 18.124], [2.97, 8.08, 19.878], [2.97, 0.813, 19.871], [2.969, 4.475, 19.849], [1.386, 9.892, 20.098], [1.394, 2.644, 20.046], [1.378, 6.281, 20.062], [4.552, 9.889, 20.086], [4.541, 2.646, 20.028], [4.565, 6.28, 20.069], [6.117, 8.085, 20.306], [6.111, 0.821, 20.284], [6.117, 4.462, 20.254]]}}], "notes_on_the_results": {"notes": ["the search could add or remove atoms at the chemical potentials given, as if from a reservoir, and the interface energy includes what that gained; had the two crystals been their only source, with pure elements left over or the alloy's proportions shifted, the same cells would give 2.27 J/m², or less if those elements reacted in turn"]}, "run_times": ["structure search with the learned potential PET-MAD, 4 runs (108 to 225 atoms): 565 to 968 s each on 16 vCPUs (AMD EPYC, Intel Xeon).", "r²SCAN relaxation in our DFT code, 4 runs (108 to 225 atoms): 396 to 484 s each on 16 vCPUs (AMD EPYC).", "r²SCAN single point in our DFT code (110 atoms): 741 s on 16 vCPUs (AMD EPYC).", "r²SCAN single point in our DFT code, 3 runs (108 to 225 atoms): 326 to 344 s each on 16 vCPUs (AMD EPYC, Intel Xeon)."]}